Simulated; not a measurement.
{"formula": "Bi2WO6", "space_group": "Pca2_1", "property": "point defect", "of": {"defect": "O vacancy", "site": ["O", "4a", 0.2352, 0.5005, 0.7766]}, "method": {"name": "HSE06 supercell at one k-point, with the atoms held where r²SCAN left them after a search in PBEsol, and corrected for its size", "program": "VASP 6.6.1, with our DFT code for the band gap and the permittivities, and pydefect 0.10.1 for the correction", "known_error": "Seven anion vacancies' levels were 0.5 eV from measured ones on average."}, "notes": ["In such a compound of Bi and W, HSE06's gap may be too wide as well as too narrow, and the levels' depths err with it."], "caution": "Some of these results are doubtful; see the notes after them.", "structure": {"cell": {"a": 5.48, "b": 16.569, "c": 5.5}, "sites": [["Bi", "4a", 0.0228, 0.0768, 0], ["Bi", "4a", 0.0242, 0.5768, 0.4917], ["W", "4a", -0.0042, 0.7503, 0.0297], ["O", "4a", 0.0701, 0.1422, 0.6092], ["O", "4a", 0.0755, 0.643, 0.0977], ["O", "4a", 0.2149, 0.7694, 0.7952], ["O", "4a", 0.2283, 0.2688, 0.8498], ["O", "4a", 0.2356, 1.0003, 0.2863], ["O", "4a", 0.2352, 0.5005, 0.7766]], "relaxed_in": "r²SCAN", "starting_structure": "a measured one from the Crystallography Open Database"}, "values": {"host_band_gap_eV": 3.35, "stable_charges": [2, 0], "further_charges_may_be_stable": true, "transition_levels": [{"charges": "+2/0", "above_valence_band_eV": 2.77, "below_conduction_band_eV": 0.58}]}, "ground_state": {"method": "r²SCAN", "program": "our DFT code", "energy_above_hull_meV_per_atom": 0, "magnetic_order": "none"}, "notes_on_the_results": {"notes": ["Charges from +2 to 0 were calculated, in a supercell of 144 atoms whose images lie 11.0 Å apart. There, at one mean-value k-point, away from Γ, VASP relaxed nine defect structures with PBEsol, and then, with r²SCAN, the best at each charge that the defect held. A relaxation stops, often at its first step in the second functional, once it is predicted to gain under 4 meV more in the first or 8 meV in the second, and that gain is counted. One that runs out of steps may have up to 50 meV left. The size correction (after Kumagai and Oba) uses a static permittivity of 34 to 49 by axis. Of three sites it is on the one that is lowest at a charge of +2, by 0.41 and 0.43 eV in PBEsol. Its other charges were started only there, and on another site its levels may differ. Of the six sites that O has, only three were calculated.", "VASP then ran HSE06 on three of the defect's structures and on the perfect cell, with the atoms held. Those are the states that were stable in r²SCAN or might become so, and the hybrid hasn't tested any other charge. The valence-band top is the perfect cell's highest level, moved by r²SCAN's step from its k-point to the true top, and the gap of 3.4 eV is HSE06's by our DFT code. These values leave out spin–orbit coupling, which narrows the ground state's gap by 0.03 eV.", "As the Fermi level rises through the gap, the defect's charge goes from +2 to 0. (+2/0) lies 2.77 eV above the valence-band top and 0.58 eV below the conduction-band bottom. It takes more than one electron at once (negative U), and there the charge +1 lies 0.26 eV higher. No negative state was found to be stable in the gap.", "Counting from the valence-band top, the study from r²SCAN's energies, in the same gap, has (+2/0) at 2.77 eV.", "At a charge of +2, its 4 nearest Bi (at first 2.18 to 2.57 Å away) move by 0.1 to 0.4 Å outwards. At a charge of 0, its 4 nearest Bi (at first 2.18 to 2.57 Å away) move by up to 0.1 Å outwards and 0.3 Å inwards.", "No run was made at a negative charge, since the search stops where PBEsol shows no level of the defect's own for more electrons, so such a state isn't ruled out.", "The remaining notes are on the crystal's structure and ground state.", "Without spin–orbit coupling, a wide gap in r²SCAN of an oxide of Bi is typically within about 10% of the measured edge of absorption."]}, "run_times": {"this_property": ["Our DFT code, r²SCAN single point (36 atoms, 18 k-points): 54 s on 4 vCPUs (Intel Xeon Platinum 8488C).", "Our DFT code, HSE06 single point with band energies (36 atoms, 18 k-points, bands at 1 k-point): 3.6 min on 16 vCPUs (AMD EPYC).", "Our DFT code, r²SCAN single point with band energies (36 atoms, 36 k-points, bands at 4 k-points): 41 s on 4 vCPUs (AMD EPYC).", "Our DFT code, r²SCAN DFPT Γ-point phonons, permittivity and Born charges with their ground state (36 atoms, 32 k-points, further k-points of its own for the field's response): 10 s on one H100 GPU.", "pydefect, finite-size charge corrections, 12 runs: 3 to 9 s each on 4 vCPUs, summing to 66 s.", "Its runs, timed or not, include those on the perfect crystal, and the semilocal search for the defect's structures."]}}